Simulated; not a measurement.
{"formula": "SrUO3", "space_group": "Pnma", "property": "electric field gradients and quadrupole couplings", "method": {"name": "r²SCAN+U (U = 1 eV on uranium)", "program": "dft", "known_error": "In our tests on 74 crystals, none a known magnet or with a U, 83 quadrupole couplings lay typically 10% from the measured ones, but small ones can be far off, and in four salts with nearly degenerate d orbitals Fe's Mössbauer splittings were mostly 1.6 to 3 times too large."}, "notes": ["The gradients are for atoms at rest. Vzz is the tensor's principal value of largest size. A coupling is the size of eQVzz/h, for the isotope's tabulated quadrupole moment Q (Stone, IAEA, INDC(NDS)-0833, 2021). A site's number counts its element's sites in the structure's order.", "Spin–orbit coupling is left out, which can move the gradients at and beside U. In our tests it moved some heavy elements' by next to nothing, and Bi's in Bi₂Se₃ by over half.", "The gradients are those of the magnetic state, whose order, uneven filling of the orbitals or slight distortion can give a site a gradient or an asymmetry that the structure's symmetry forbids. Where it makes a site's atoms differ, the largest is given. An NQR line leaves out the hyperfine field of that order, which would split it.", "The remaining notes are on the crystal's structure and ground state.", "The ground state's moments on uranium are the spins alone, without the orbital moments that spin–orbit coupling brings. The real moments on uranium, and their order, may be quite different, or they may vanish.", "In our tests on UO₂, CeO₂ and CeF₃, the gap in r²SCAN+U was about 1 to 3 eV too narrow (against the measured gaps in Chen and Kaltsoyannis, J. Phys. Chem. C 126, 11426, 2022; Lukens et al., Chemical Science, 2023; and Itoh et al., Journal of Luminescence, 2009).", "r²SCAN+U can choose the wrong magnetic order, or give one to a crystal that really has none."], "caution": "Some of these results are doubtful; see the notes after them.", "values": {"sites": {"Sr": {"Vzz_1e21_V_per_m2": -6.01, "asymmetry": 0.43, "isotope": "87Sr", "quadrupole_coupling_size_MHz": 44.3, "highest_NQR_line_MHz": 7.28}, "U": {"Vzz_1e21_V_per_m2": null}, "O1": {"Vzz_1e21_V_per_m2": 0.65, "asymmetry": 0.86, "Vzz_axis": "at 85° to its shortest bond (to U)", "isotope": "17O", "quadrupole_coupling_size_MHz": 0.404, "highest_NQR_line_MHz": 0.11}, "O2": {"Vzz_1e21_V_per_m2": 1.81, "asymmetry": 0.37, "Vzz_axis": "at 85° to its shortest bond (to U)", "isotope": "17O", "quadrupole_coupling_size_MHz": 1.12, "highest_NQR_line_MHz": 0.327}}}, "structure": {"cell": {"a": 6.229, "b": 8.629, "c": 6.007}, "sites": [["Sr", "4c", 0.0478, 0.25, 0.4874], ["U", "4a", 0, 0, 0], ["O", "4c", 0.4472, 0.25, 0.6098], ["O", "8d", 0.1998, 0.5586, 0.7019]], "relaxed_in": "r²SCAN+U (U = 1 eV on uranium)", "starting_structure": "a calculated one from the Alexandria database"}, "ground_state": {"method": "r²SCAN+U", "program": "dft", "energy_above_hull_meV_per_atom": 23, "magnetic_order": "ferromagnetic"}, "notes_on_the_results": {"notes": ["In 10²¹ V/m², Vzz comes out as +11.4 (asymmetry 0.55) at U. That isn't given as a value, since the f shell may be partly filled, and this calculation can't be relied on for which of its orbitals are filled.", "By Löwdin's projections, O1's p orbital along the axis of Vzz holds 1.64 electrons, and the two across it 1.63 each on average; O2's p orbital along the axis of Vzz holds 1.63 electrons, and the two across it 1.63 each on average. These counts move charge from anions to cations, so they compare only between sites with like neighbours, and to about 0.03 electron. In our tests an imbalance of under 0.2 electron followed the gradient poorly.", "Where the asymmetry is near 1, Vzz's sign and axis say little.", "The remaining notes are on the crystal's structure and ground state.", "The electrons with a U may settle in several states, and this is the lowest that a search found in this cell."]}, "run_times": {"this_property": ["r²SCAN+U single point with electric field gradients (20 atoms, 180 k-points, spin-polarised): 87 s on 16 vCPUs (Intel Xeon).", "r²SCAN+U single point (20 atoms, 180 k-points, spin-polarised): 2.1 min on 16 vCPUs (Intel Xeon).", "Together these used 57 vCPU-minutes."]}}